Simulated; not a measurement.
{"formula": "TaNbCTe2", "space_group": "P3m1", "property": "orbital make-up of the electronic states", "method": {"name": "r²SCAN+rVV10, with Löwdin's projections of the states", "program": "our DFT code", "known_error": "In our tests on 61 crystals, our DFT code and VASP agreed within 0.05 eV on a centre and 1 point on a share nine times in ten, but another choice of orbitals often changes a share by 10 to 60% of itself, and typically moves a centre by 0.1 eV, or by 0.3 for an early metal's d and 0.7 for a metal's p."}, "notes": ["Our DFT code projects the states on free atoms' orbitals, made orthogonal by Löwdin's method, and our own script averages over energy, so counts and shares are approximate.", "A shell's centre is the mean energy of the middle 80% of its filled states, over all its element's atoms, and its marks are the means around their 10% and 90% points. Its count includes its share of the bonds, so a formally empty shell has one too.", "Energies are from the Fermi level, and states are counted down to −17 eV. A shell may have gaps between its marks, so its centre is a mean and needn't be a level. Weight in a distant band can pull a mark far out, and the centre too.", "Densities of states are of both spins, and are converged to about 5%, except beside narrow peaks and in dips. Those at the Fermi level are averaged over about 0.1 eV, so beside a steep edge they take in its tail.", "The rest of the states lies in shells that aren't named, such as most elements' outer s, or in no orbital, as between the atoms. Most metals' empty p shells aren't projected on, so their neighbours' counts and shares take in part of that weight.", "These states are calculated without spin–orbit coupling, which would split Ta 5d and Te 5p."], "structure": {"cell": {"a": 3.419, "c": 9.775}, "sites": [["Ta", "1a", 0, 0, 0], ["Nb", "1b", "1/3", "2/3", 0.2261], ["C", "1c", "2/3", "1/3", 0.1091], ["Te", "1a", 0, 0, 0.4326], ["Te", "1b", "1/3", "2/3", 0.7943]], "relaxed_in": "r²SCAN+rVV10", "starting_structure": "a calculated one from the Open Quantum Materials Database"}, "values": {"filled_shells": {"Ta 5d": {"electrons_per_atom": 3.9, "centre_eV": -3.66, "lower_mark_eV": null, "upper_mark_eV": -0.9}, "Nb 4d": {"electrons_per_atom": 4.2, "centre_eV": -3.39, "lower_mark_eV": null, "upper_mark_eV": -0.8}, "C 2p": {"electrons_per_atom": 3.3, "centre_eV": -4.6, "lower_mark_eV": -6.2, "upper_mark_eV": -2.5}, "Te 5s": {"electrons_per_atom": 1.8, "centre_eV": -11.55, "lower_mark_eV": -13.1, "upper_mark_eV": -6.5}, "Te 5p": {"electrons_per_atom": 4.1, "centre_eV": -3.35, "lower_mark_eV": -5.9, "upper_mark_eV": -1.0}}, "states_at_the_fermi_level_per_eV_per_atom": 0.18, "mean_states_per_eV_per_atom_in_ranges_from_the_fermi_level": {"−1.5 to 0 eV": 0.44, "−0.3 to 0 eV": 0.1, "0 to 0.3 eV": 0.32, "0 to 1.5 eV": 0.37}, "shares_at_the_fermi_level_percent": {"Nb 4d": 36, "Ta 5d": 30, "Te 5p": 27, "C 2p": 3, "Te 5s": 1, "the rest": 3}, "states_at_the_fermi_level_per_eV_per_atom_of_its_element": {"Ta 5d": 0.27, "Nb 4d": 0.32, "C 2p": 0.024, "Te 5s": 0.004, "Te 5p": 0.12}}, "ground_state": {"method": "r²SCAN+rVV10", "program": "our DFT code", "energy_above_hull_meV_per_atom": 25, "magnetic_order": "none"}, "notes_on_the_results": {"notes": ["Part of Ta 5d lies far down, among the s bands, which pull its lower mark down to −9.2 eV, so that isn't given as a value.", "Part of Nb 4d lies far down, among the s bands, which pull its lower mark down to −8.6 eV, so that isn't given as a value.", "Within 1.5 eV of the Fermi level the density of states, per eV and atom and averaged over about 0.1 eV, is highest (0.65) at −0.80 eV. Within 1.5 eV of the Fermi level it is lowest (0.088) at −0.15 eV."]}, "run_times": {"this_property": ["Our DFT code, r²SCAN+rVV10 single point with density of states (5 atoms, 576 k-points, 3,388-point k-mesh for the density of states): 18 s on 16 vCPUs (AMD EPYC)."]}}